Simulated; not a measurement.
{"formula": "ScHfRuGa", "space_group": "P4mm", "property": "orbital make-up of the electronic states", "method": {"name": "r²SCAN, with Löwdin's projections of the states", "program": "our DFT code", "known_error": "In our tests on 61 crystals, our DFT code and VASP agreed within 0.05 eV on a centre and 1 point on a share nine times in ten, but another choice of orbitals often changes a share by 10 to 60% of itself, and typically moves a centre by 0.1 eV, or by 0.3 for an early metal's d and 0.7 for a metal's p."}, "notes": ["Our DFT code projects the states on free atoms' orbitals, made orthogonal by Löwdin's method, and our own script averages over energy, so counts and shares are approximate.", "A shell's centre is the mean energy of the middle 80% of its filled states, over all its element's atoms, and its marks are the means around their 10% and 90% points. Its count includes its share of the bonds, so a formally empty shell has one too.", "Energies are from the Fermi level, and states are counted down to −12 eV, or −17 for Sc 3d, Hf 5d, Ga 4s and Ga 4p. A shell may have gaps between its marks, so its centre is a mean and needn't be a level. Weight in a distant band can pull a mark far out, and the centre too.", "Densities of states are of both spins, and are converged to about 5%, except beside narrow peaks and in dips. Those at the Fermi level are averaged over about 0.1 eV, so beside a steep edge they take in its tail.", "The rest of the states lies in shells that aren't named, such as most elements' outer s, or in no orbital, as between the atoms. Most metals' empty p shells aren't projected on, so their neighbours' counts and shares take in part of that weight.", "The d shell of Sc is wide enough to take in part of the neighbours' states, so its weight in the filled states and at the Fermi level can be too high.", "These states are calculated without spin–orbit coupling, which would split Hf 5d."], "structure": {"cell": {"a": 3.264, "c": 6.586}, "sites": [["Sc", "1a", 0, 0, 0], ["Hf", "1a", 0, 0, 0.4769], ["Ru", "1b", 0.5, 0.5, 0.2463], ["Ga", "1b", 0.5, 0.5, 0.7394]], "relaxed_in": "r²SCAN", "starting_structure": "a calculated one from the Alexandria database"}, "values": {"filled_shells": {"Sc 3d": {"electrons_per_atom": 1.8, "centre_eV": -2.38, "lower_mark_eV": -4.9, "upper_mark_eV": -0.7}, "Hf 5d": {"electrons_per_atom": 3.0, "centre_eV": -2.8, "lower_mark_eV": -5.5, "upper_mark_eV": -0.7}, "Ru 4d": {"electrons_per_atom": 7.4, "centre_eV": -2.77, "lower_mark_eV": -4.1, "upper_mark_eV": -1.6}, "Ga 4s": {"electrons_per_atom": 1.2, "centre_eV": -7.02, "lower_mark_eV": -9.0, "upper_mark_eV": -3.4}, "Ga 4p": {"electrons_per_atom": 2.4, "centre_eV": -2.94, "lower_mark_eV": -6.4, "upper_mark_eV": -1.0}}, "states_at_the_fermi_level_per_eV_per_atom": 0.29, "mean_states_per_eV_per_atom_in_ranges_from_the_fermi_level": {"−1.5 to 0 eV": 0.43, "−0.3 to 0 eV": 0.25, "0 to 0.3 eV": 0.37, "0 to 1.5 eV": 0.89}, "shares_at_the_fermi_level_percent": {"Ru 4d": 33, "Hf 5d": 25, "Sc 3d": 19, "Ga 4p": 11, "Ga 4s": 6, "the rest": 6}, "states_at_the_fermi_level_per_eV_per_atom_of_its_element": {"Sc 3d": 0.22, "Hf 5d": 0.28, "Ru 4d": 0.38, "Ga 4s": 0.067, "Ga 4p": 0.13}}, "ground_state": {"method": "r²SCAN", "program": "our DFT code", "energy_above_hull_meV_per_atom": 93, "magnetic_order": "none"}, "notes_on_the_results": {"notes": ["Within 1.5 eV of the Fermi level the density of states, per eV and atom and averaged over about 0.1 eV, is highest (1.48) at +1.15 eV. Within 1.5 eV of the Fermi level it is lowest (0.25) at −0.10 eV."]}, "run_times": {"this_property": ["Our DFT code, r²SCAN single point with density of states (4 atoms, 726 k-points, 4,000-point k-mesh for the density of states): 54 s on 4 vCPUs (Intel Xeon)."]}}